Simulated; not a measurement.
{"material": "amorphous SiO₂/largely crystalline HfO₂ with an oxide layer of 50% Cs and 50% Te", "family": "dipole layers between amorphous silica and largely crystalline hafnia", "design": {"dopant": "Te", "codopant": "Cs", "share": 50}, "added_cations_1e14_per_cm2": {"Cs": 3.63, "Te": 3.63}, "method": "Learned potentials made this structure. NEP89 quenched the two films, and PET-MAD relaxed them, and then, with every mass set to 25 u, melted the middle of the stack at 5000 K, held it at 3200 K for 4.5 ps, cooled it to 1400 K in 9 ps and then to 100 K, and relaxed it. r²SCAN at 500 eV (PAW, Γ point, dipole correction) then relaxed it for up to 12 steps, towards 0.12 eV/Å. Atoms tagged 0 stayed where the potentials put them, and those tagged 2 moved as one body. The undoped stacks' and crystalline oxides' values were calculated beforehand in the DFT code, with the same PAW files. A threshold shift is the vacuum step of a blank, which is the same stack with a layer of HfO₂, less this stack's.", "check_against_measurements": "This method missed its check: for six elements, differences between mean shifts were 0.32 V off, where 0.25 was allowed and predicting no change gives 0.44. That supports a large change's direction, and not its size. The other quantities are unchecked. No measured shift was compared for Cs. No measured shift was compared for Te.", "limits": "There is no silicon channel, gate metal or fixed charge, and the layer was put at the interface by hand. The potentials have no explicit long-range electrostatics. PET-MAD's energies favour large dipoles more than r²SCAN's do, so it probably exaggerates differences between layers. The slab's free faces can set its gap. The melt's height is fixed by an assumed volume for each oxide, which the added thickness mostly repeats.", "note": "This is one small glass. Its step scatters from glass to glass by 0.6 to 1.2 V, depending on the layer, so only the mean of many is a prediction. A state's shares are as the DFT code divides it among the atoms, and another division would give other shares.", "zero_of_the_shifts": "The blank only adds HfO₂ to HfO₂, which should shift nothing, yet its vacuum step lies 0.26 ± 0.05 V from that of the stack with no layer, for an unknown cause. So the zero of these shifts is unsure by about that much, and those from the blank were mostly more negative than the measured ones.", "threshold_shift_of_all_cells_V": {"mean": -1.445, "standard_error": 0.093, "cells": 127, "mean_from_the_stack_with_no_layer": -1.183}, "r2SCAN": {"vacuum_step_hafnia_less_silica_eV": 1.097, "slab_gap_eV": 2.967, "highest_filled_state_shares": {"Si": 0.0, "O": 0.95, "Hf": 0.05, "Cs": 0.0, "Te": 0.0}, "lowest_empty_state_shares": {"Si": 0.04, "O": 0.5, "Hf": 0.0, "Cs": 0.0, "Te": 0.45}, "threshold_shift_V": -3.072, "largest_force_left_eV_per_angstrom": 0.038, "dopants": {"Cs": {"effective_coordination_number": 6.18, "oxygen_bond_angstrom": 3.09, "share_of_its_oxygens_on_Si": 0.41, "share_of_its_oxygens_on_Hf": 0.45}, "Te": {"effective_coordination_number": 2.99, "oxygen_bond_angstrom": 1.89, "share_of_its_oxygens_on_Si": 0.23, "share_of_its_oxygens_on_Hf": 0.54}}, "Si_O_Si_bridges": 47, "oxygens_on_one_Si": 3, "O_O_bonds": 0}, "structure_from_the_learned_potentials": {"cell_angstrom": [10.5, 10.5, 30.0], "elements": "Si Si O O O Si O Si Si O O Si O O Si O O O O O O Si O O Si Si Si Si O O O Si O O O O Si O Si O O O O O Si O O O Si O O Si O Si O O Si O O O Si O Si O O O O O Si O Si O O O O Hf O Hf O Hf O O Hf O Hf Hf O O Hf O O O Hf O Hf O Hf O O O Hf O Hf O Hf Hf O Hf O O O O O O O O O O O O Hf O O O O Hf Hf O O Hf O O O Hf Hf Hf O Hf O O Hf O O O Cs Te O O Te O O O Te Te O O Cs O Cs O Cs O", "tags": "011011000100011110110110101111011001110111111100100100111010000011000100212111112222122221121212211111221112212111212121221212121222212221112211111111111111111111", "positions_angstrom": [[5.265, 9.789, 6.112], [7.608, 5.755, 9.189], [10.1, 7.316, 12.308], [4.364, 3.748, 6.517], [8.706, 5.218, 10.28], [1.413, 4.764, 12.617], [2.082, 4.79, 7.168], [4.171, 7.804, 8.126], [0.012, 1.104, 6.839], [3.804, 9.673, 11.783], [4.382, 6.175, 7.845], [0.307, 8.926, 5.848], [2.952, 1.602, 7.322], [10.309, 10.119, 11.209], [8.988, 7.943, 13.338], [9.946, 1.305, 13.282], [6.771, 5.328, 12.284], [5.263, 8.869, 7.49], [9.86, 2.956, 11.009], [1.636, 0.667, 12.431], [6.665, 4.502, 8.638], [3.791, 8.143, 11.249], [1.786, 2.929, 9.066], [0.81, 10.486, 5.951], [0.174, 10.317, 12.807], [8.231, 9.89, 6.085], [1.175, 7.55, 12.674], [6.53, 6.833, 11.737], [2.881, 4.08, 12.545], [9.186, 8.395, 9.655], [0.596, 0.721, 8.337], [6.883, 3.725, 12.227], [0.313, 3.786, 13.325], [3.448, 6.298, 5.476], [4.139, 8.991, 5.186], [7.344, 10.162, 11.121], [2.902, 0.498, 11.479], [6.888, 3.009, 10.747], [2.056, 1.378, 8.655], [2.306, 7.556, 11.499], [7.513, 7.739, 12.653], [1.553, 6.148, 13.467], [6.727, 6.78, 10.117], [5.467, 3.293, 12.935], [10.108, 4.412, 10.252], [3.896, 1.728, 11.791], [1.498, 8.148, 5.057], [10.365, 4.466, 8.644], [9.744, 2.757, 12.639], [6.758, 9.815, 5.426], [2.825, 8.132, 7.267], [5.836, 3.444, 9.558], [8.307, 6.558, 7.937], [2.994, 7.885, 5.66], [4.055, 8.081, 9.677], [2.671, 0.525, 9.861], [4.146, 3.299, 11.937], [8.932, 0.849, 6.476], [1.19, 8.992, 13.419], [9.318, 9.075, 5.158], [3.603, 5.219, 6.737], [0.397, 2.699, 6.729], [4.455, 2.186, 7.124], [5.073, 0.924, 6.287], [4.572, 3.959, 10.487], [0.834, 5.055, 11.108], [5.297, 2.321, 8.523], [10.45, 8.149, 7.266], [1.056, 3.74, 7.837], [5.004, 7.356, 12.011], [9.045, 8.014, 8.095], [8.076, 9.159, 7.518], [2.068, 5.658, 24.884], [5.478, 3.529, 17.396], [9.063, 5.657, 24.88], [9.02, 8.487, 19.479], [9.056, 7.076, 20.984], [3.807, 5.858, 20.785], [0.328, 7.246, 19.15], [5.704, 3.296, 19.558], [9.056, 2.848, 24.94], [2.062, 0.407, 24.89], [0.314, 1.699, 24.518], [0.318, 0.445, 22.934], [9.061, 3.246, 19.789], [9.07, 9.536, 23.42], [9.068, 0.408, 24.891], [0.314, 3.172, 23.131], [3.815, 6.947, 24.516], [9.078, 1.811, 21.183], [5.586, 9.778, 21.259], [5.565, 8.097, 24.943], [7.29, 5.97, 20.797], [5.561, 0.407, 24.876], [2.062, 8.45, 19.573], [7.323, 0.44, 22.934], [2.066, 4.285, 23.412], [9.067, 4.563, 21.321], [1.993, 4.523, 21.249], [2.183, 1.779, 20.704], [5.539, 8.485, 19.557], [5.612, 4.542, 21.245], [9.061, 4.282, 23.414], [7.301, 5.694, 22.934], [0.306, 5.957, 20.792], [3.868, 0.602, 20.796], [3.765, 9.695, 19.428], [5.558, 4.287, 23.416], [2.068, 2.849, 24.941], [9.206, 5.459, 16.919], [2.065, 8.099, 24.942], [2.019, 9.791, 21.275], [2.052, 7.036, 21.055], [3.809, 7.182, 19.239], [7.32, 8.418, 23.131], [3.79, 4.284, 19.446], [5.56, 5.655, 24.894], [9.083, 9.789, 21.222], [3.803, 0.438, 22.929], [3.599, 0.1, 16.055], [5.566, 9.529, 23.413], [5.558, 2.847, 24.941], [7.446, 2.063, 19.222], [3.816, 8.414, 23.123], [7.314, 9.77, 19.324], [3.81, 1.698, 24.51], [1.901, 3.348, 19.478], [3.812, 3.162, 23.115], [2.382, 2.91, 17.455], [7.314, 6.947, 24.518], [0.318, 8.418, 23.121], [0.32, 5.695, 22.929], [7.308, 3.167, 23.121], [0.312, 0.621, 20.764], [0.318, 6.951, 24.512], [2.067, 9.535, 23.414], [3.82, 5.691, 22.932], [7.335, 0.642, 20.784], [5.27, 8.699, 17.413], [5.552, 1.81, 20.976], [7.311, 1.701, 24.512], [9.07, 8.097, 24.943], [5.538, 7.051, 21.059], [0.307, 9.766, 19.294], [6.435, 6.203, 16.538], [4.097, 2.246, 16.994], [7.246, 7.286, 19.21], [0.248, 4.526, 19.329], [10.086, 6.997, 16.491], [2.178, 8.579, 17.429], [0.152, 2.041, 19.184], [4.379, 1.674, 18.79], [8.798, 10.288, 10.065], [3.712, 8.754, 16.361], [9.001, 7.174, 14.771], [9.087, 8.354, 17.325], [0.528, 0.411, 16.588], [8.19, 3.2, 13.041], [6.155, 0.021, 13.623], [7.382, 4.546, 19.328], [8.219, 2.961, 16.201], [9.295, 9.525, 13.53]]}, "structure_after_r2SCAN": {"cell_angstrom": [10.5, 10.5, 30.0], "elements": "Si Si O O O Si O Si Si O O Si O O Si O O O O O O Si O O Si Si Si Si O O O Si O O O O Si O Si O O O O O Si O O O Si O O Si O Si O O Si O O O Si O Si O O O O O Si O Si O O O O Hf O Hf O Hf O O Hf O Hf Hf O O Hf O O O Hf O Hf O Hf O O O Hf O Hf O Hf Hf O Hf O O O O O O O O O O O O Hf O O O O Hf Hf O O Hf O O O Hf Hf Hf O Hf O O Hf O O O Cs Te O O Te O O O Te Te O O Cs O Cs O Cs O", "tags": "011011000100011110110110101111011001110111111100100100111010000011000100212111112222122221121212211111221112212111212121221212121222212221112211111111111111111111", "positions_angstrom": [[5.265, 9.789, 6.112], [7.588, 5.766, 9.178], [10.051, 7.364, 12.204], [4.364, 3.748, 6.517], [8.696, 5.263, 10.265], [1.395, 4.815, 12.596], [2.082, 4.79, 7.168], [4.171, 7.804, 8.126], [0.012, 1.104, 6.839], [3.795, 9.694, 11.782], [4.382, 6.175, 7.845], [0.307, 8.926, 5.848], [2.952, 1.602, 7.322], [10.29, 10.211, 11.119], [8.909, 7.972, 13.237], [9.921, 1.344, 13.224], [6.75, 5.371, 12.216], [5.263, 8.869, 7.49], [9.84, 2.993, 10.983], [1.606, 0.702, 12.372], [6.665, 4.502, 8.638], [3.737, 8.171, 11.232], [1.792, 2.93, 9.054], [0.81, 10.486, 5.951], [0.129, 10.356, 12.737], [8.231, 9.89, 6.085], [1.102, 7.598, 12.619], [6.469, 6.865, 11.663], [2.871, 4.138, 12.527], [9.154, 8.426, 9.645], [0.596, 0.721, 8.337], [6.866, 3.77, 12.204], [0.305, 3.827, 13.291], [3.448, 6.298, 5.476], [4.139, 8.991, 5.186], [7.317, 10.263, 11.083], [2.9, 0.527, 11.476], [6.871, 3.021, 10.739], [2.056, 1.378, 8.655], [2.24, 7.62, 11.441], [7.451, 7.836, 12.47], [1.518, 6.212, 13.412], [6.654, 6.789, 10.039], [5.45, 3.354, 12.918], [10.092, 4.447, 10.248], [3.88, 1.77, 11.781], [1.498, 8.148, 5.057], [10.365, 4.466, 8.644], [9.729, 2.804, 12.618], [6.758, 9.815, 5.426], [2.825, 8.132, 7.267], [5.824, 3.454, 9.559], [8.307, 6.558, 7.937], [2.994, 7.885, 5.66], [4.026, 8.122, 9.658], [2.695, 0.534, 9.846], [4.127, 3.34, 11.929], [8.932, 0.849, 6.476], [1.123, 9.041, 13.355], [9.318, 9.075, 5.158], [3.603, 5.219, 6.737], [0.397, 2.699, 6.729], [4.455, 2.186, 7.124], [5.073, 0.924, 6.287], [4.552, 3.979, 10.462], [0.831, 5.09, 11.075], [5.297, 2.321, 8.523], [10.45, 8.149, 7.266], [1.056, 3.74, 7.837], [4.929, 7.332, 11.962], [9.045, 8.014, 8.095], [8.076, 9.159, 7.518], [1.52, 5.882, 24.519], [4.913, 3.763, 17.017], [8.515, 5.882, 24.516], [8.423, 8.731, 19.111], [8.545, 7.303, 20.566], [3.258, 6.079, 20.431], [-0.175, 7.358, 18.653], [5.144, 3.524, 19.196], [8.508, 3.072, 24.575], [1.514, 0.631, 24.525], [-0.234, 1.923, 24.153], [-0.23, 0.67, 22.57], [8.519, 3.457, 19.445], [8.522, 9.761, 23.056], [8.52, 0.633, 24.527], [-0.234, 3.396, 22.767], [3.267, 7.172, 24.151], [8.528, 2.04, 20.834], [5.05, 10.008, 20.882], [5.017, 8.322, 24.578], [6.744, 6.184, 20.438], [5.013, 0.631, 24.512], [1.553, 8.69, 19.212], [6.775, 0.664, 22.569], [1.518, 4.509, 23.048], [8.515, 4.799, 20.954], [1.46, 4.75, 20.889], [1.637, 1.993, 20.352], [4.986, 8.693, 19.202], [5.06, 4.772, 20.873], [8.513, 4.507, 23.05], [6.753, 5.918, 22.569], [-0.232, 6.147, 20.443], [3.322, 0.825, 20.446], [3.231, 9.922, 19.06], [5.01, 4.511, 23.052], [1.52, 3.074, 24.576], [8.726, 5.584, 16.828], [1.517, 8.324, 24.577], [1.489, 10.018, 20.904], [1.474, 7.271, 20.669], [3.265, 7.402, 18.882], [6.772, 8.642, 22.766], [3.242, 4.511, 19.094], [5.012, 5.88, 24.53], [8.515, 10.026, 20.847], [3.255, 0.662, 22.564], [3.191, 0.266, 15.636], [5.018, 9.753, 23.048], [5.01, 3.072, 24.576], [6.897, 2.274, 18.862], [3.268, 8.638, 22.759], [6.771, 10.002, 18.936], [3.262, 1.922, 24.145], [1.371, 3.551, 19.133], [3.264, 3.386, 22.751], [1.812, 3.202, 17.086], [6.766, 7.171, 24.153], [-0.23, 8.642, 22.756], [-0.228, 5.919, 22.564], [6.76, 3.392, 22.757], [-0.238, 0.826, 20.416], [-0.23, 7.175, 24.147], [1.519, 9.76, 23.05], [3.272, 5.915, 22.568], [6.78, 0.868, 20.424], [4.762, 8.876, 17.046], [4.993, 2.042, 20.598], [6.763, 1.925, 24.147], [8.522, 8.322, 24.579], [4.989, 7.276, 20.704], [-0.23, 9.916, 18.974], [6.092, 6.471, 16.144], [3.513, 2.522, 16.617], [6.686, 7.502, 18.851], [-0.278, 4.706, 19.008], [9.781, 7.048, 16.56], [1.679, 8.863, 17.073], [-0.396, 2.222, 18.832], [3.78, 1.913, 18.391], [8.762, 10.328, 10.029], [3.209, 8.95, 15.999], [8.832, 7.185, 14.611], [8.643, 8.498, 17.01], [-0.016, 0.603, 16.329], [8.18, 3.264, 13.003], [6.168, -0.013, 13.716], [6.823, 4.754, 18.977], [7.651, 3.145, 16.05], [9.233, 9.565, 13.391]]}, "run_times": ["melt and quench of 2 cells with the learned potential PET-MAD, 64 runs (162 atoms): 2,031 to 5,428 s each on 4 vCPUs (AMD EPYC, Intel Xeon).", "r²SCAN relaxation, 127 runs (162 atoms): 138 to 1,164 s each on 16 vCPUs (AMD EPYC, Intel Xeon).", "HSE06 single point, 4 runs (162 atoms): 661 to 1,314 s each on 16 vCPUs (AMD EPYC, Intel Xeon)."]}